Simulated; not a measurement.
{"formula": "Be4Si2O7(OH)2", "space_group": "Cmc2_1", "property": "the elastic constants, and the bulk, shear and Young's moduli", "method": {"name": "small strains, starting from the crystal as relaxed in PBE+D3", "program": "our DFT code", "run_in": "PBE+D3", "as_run": ["Our DFT code strained the relaxed crystal, in PBE+D3."], "in_general": "The cell is strained slightly along each independent direction, its atoms are relaxed, and the elastic constants are read from the stresses, in the ground state's own method and magnetic order. The moduli are Hill's means for a dense polycrystal at 0 K. They say how a perfect crystal gives at first, and nothing of when it yields or breaks. Our DFT code, VASP or ABINIT gives the forces and stresses, and our own scripts fit the constants to them. Outside our DFT code they also relax the atoms, and they correct VASP's stress for its cutoff."}, "notes": ["Our DFT code strained the relaxed crystal, in PBE+D3."], "structure": {"cell": {"a": 8.699, "b": 15.146, "c": 4.569}, "sites": [["Be", "8b", 0.1708, 0.0541, 0], ["Be", "8b", 0.1723, 0.2787, 0.4949], ["H", "4a", 0, 0.137, 0.7868], ["H", "4a", 0, 0.1966, 0.2747], ["Si", "8b", 0.1742, 0.3868, 0.9964], ["O", "4a", 0, 0.0936, 0.9446], ["O", "4a", 0, 0.2398, 0.4338], ["O", "4a", 0, 0.42, 0.9289], ["O", "8b", 0.2034, 0.2898, 0.8458], ["O", "8b", 0.2043, 0.043, 0.351], ["O", "8b", 0.2064, 0.3761, 0.3476]], "relaxed_in": "PBE+D3", "starting_structure": "a measured one from the Crystallography Open Database"}, "values": {"bulk_modulus_in_GPa": 70, "shear_modulus_in_GPa": 76, "Young's_modulus_in_GPa": 167}, "notes_on_the_results": {"notes": ["Elastic constants in GPa (atoms relaxed under strains of about 1%, x along a and y in the plane of a and b): C₁₁ = 208, C₁₂ = 5.6, C₁₃ = 21.8, C₂₂ = 140, C₂₃ = 10.7, C₃₃ = 225, C₄₄ = 90.8, C₅₅ = 57.2, C₆₆ = 61.7.", "A polycrystal, by Hill's mean: bulk modulus 70.3 GPa, shear modulus 75.6 GPa, Young's modulus 167 GPa, Poisson's ratio 0.10."]}, "run_times": {"this_calculation": ["Our DFT code, PBE+D3 relaxation in a fixed cell for the elastic constants, 7 runs (34 atoms, 64 k-points): from 12 s to 33 s (both of those: 5 steps) on 16 vCPUs, summing to 2.0 min."]}}